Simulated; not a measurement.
{"formula": "Na2CaP4O12", "space_group": "P4/nbm", "property": "orbital make-up of the electronic states", "method": {"name": "r²SCAN, with Löwdin's projections of the states", "program": "our DFT code", "known_error": "In our tests on 61 crystals, our DFT code and VASP agreed within 0.05 eV on a centre and 1 point on a share nine times in ten, but another choice of orbitals often changes a share by 10 to 60% of itself, and typically moves a centre by 0.1 eV, or by 0.3 for an early metal's d and 0.7 for a metal's p."}, "notes": ["Our DFT code projects the states on free atoms' orbitals, made orthogonal by Löwdin's method, and our own script averages over energy, so counts and shares are approximate.", "A shell's centre is the mean energy of the middle 80% of its filled states, over all its element's atoms, and its marks are the means around their 10% and 90% points. Its count includes its share of the bonds, so a formally empty shell has one too.", "What a shell has below the lowest energy that is counted, as in the 2s bands of N, O and F, is left out, so its count can be short.", "Energies are from the valence-band top, and states are counted down to −12 eV. A shell may have gaps between its marks, so its centre is a mean and needn't be a level. Weight in a distant band can pull a mark far out, and the centre too.", "The shares of the highest filled and the lowest empty state are means over any states that are degenerate with them. Those within 0.3 eV can differ, since a flatter band nearby can outweigh that state.", "The empty d shell of Ca is projected on for the shares, and not for the counts.", "The d shell of Ca is wide enough to take in part of the neighbours' states, so its weight in the filled states can be too high.", "The remaining notes are on the crystal's structure and ground state.", "The gap in r²SCAN is typically 20 to 30% too narrow, by our tests."], "caution": "Some of these results are doubtful; see the notes after them.", "values": {"filled_shells": {"P 3p": {"electrons_per_atom": 1.1, "centre_eV": -5.5, "lower_mark_eV": -9.7, "upper_mark_eV": -1.7}, "O 2p": {"electrons_per_atom": 5.1, "centre_eV": -2.65, "lower_mark_eV": -6.8, "upper_mark_eV": -0.5}}, "shares_within_0.3_eV_of_the_valence_band_top_percent": {"O 2p": 96, "P 3p": 1, "the rest": 2}, "shares_within_0.3_eV_of_the_conduction_band_bottom_percent": {"O 2p": 5, "P 3p": 1, "the rest": 95}, "shares_of_the_highest_filled_state_percent": {"O 2p": 96, "P 3p": 2, "the rest": 2}, "shares_of_the_lowest_empty_state_percent": {"O 2p": 3, "the rest": 97}}, "structure": {"origin_choice": 2, "cell": {"a": 9.645, "c": 4.95}, "sites": [["Na", "4e", 0, 0, 0], ["Ca", "2a", 0.25, 0.25, 0], ["P", "8l", 0.5319, 0.25, 0.5], ["O", "8m", 0.1369, 0.8631, 0.3712], ["O", "16n", 0.0436, 0.1889, 0.2672]], "relaxed_in": "r²SCAN", "starting_structure": "a measured one from the Crystallography Open Database"}, "ground_state": {"method": "r²SCAN", "program": "our DFT code", "energy_above_hull_meV_per_atom": 0, "magnetic_order": "none"}, "notes_on_the_results": {"notes": ["The rest of the states lies in shells that aren't named, such as most elements' outer s, or in no orbital, as between the atoms. At the conduction-band bottom it is so large that the named shells are a poor description. Most metals' empty p shells aren't projected on, so their neighbours' counts and shares take in part of that weight."]}, "run_times": {"this_property": ["Our DFT code, r²SCAN single point with density of states, 2 runs (38 atoms, 45 k-points, 396-point k-mesh for the density of states): 32 to 39 s each on 16 vCPUs (AMD EPYC).", "Of these, the runs added for the analysis of the shells (methods run: r²SCAN) used 8.5 vCPU-minutes.", "Of these, the runs added for the analysis of the band edges (methods run: r²SCAN) used 10 vCPU-minutes.", "A calculation may also rest on runs that weren't added for it."]}}